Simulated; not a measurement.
{"fragment": "MoCl4", "formula": "MoCl4", "covered_by": "O*, 12 in the cell, or 10.8 a nm²", "face": "Mo(321)", "about": "Part of a network of reactions for the thermal atomic layer deposition of Mo on itself. The slab was cut from the crystal at rev-vdW-DF2's lattice (a = 3.149 Å), and is 8.2 Å thick, with its lowest 45% of atoms held. It has narrow (110) terraces, between close-packed steps. In rev-vdW-DF2's tests of this slab with Cl, CO and an adatom, a finer k-mesh than the energies' moved an energy of adsorption by up to 0.02 eV (0.9%), a wider cell (where the site was the same) by 0.010 eV (0.5%), and more held layers by 0.007 eV (0.4%), where the percentages are of those energies' mean size.", "method": "Plane-wave PAW DFT in our DFT code. rev-vdW-DF2 made the structures and vibrations, from starts that learned potentials proposed, and r²SCAN+rVV10, optB88-vdW and RPBE are single points on those structures. optB88-vdW is close kin to rev-vdW-DF2, so their agreement shows little. RPBE has no dispersion, so it binds large fragments too weakly, to the slab and to each other. A star marks what is adsorbed. Energies are electronic, with no zero-point energy unless they say so. PET-MAD ran with D3 dispersion. The slab is Mo66, with its lowest 30 atoms held, in a cell of 1.11 nm² by 25 Å, with a dipole correction. Its k-mesh is 2×2 shifted for structures and 3×3 for energies, which are extrapolated from a Gaussian smearing of 0.2 eV. Each energy had a search for lower electronic states. rev-vdW-DF2's also tested for a magnet, and the other methods have spin only where it found one. In a bond or a structure the slab's atoms are marked (s) and the layer's (l), and z is from the slab's highest atom under the layer alone. Atoms count as bonded within 1.22 times the sum of their covalent radii plus 0.1 Å, and hollows of different stacking aren't told apart. Wavenumbers are with the slab held still, so by the reduced mass the stretch of a bond to one of its atoms is too low, by up to about half where that atom is much the lighter. The layer is held still too, so the stretch of a heavy atom's bond to one of its light atoms can be several times too low. The layer's copies are spectators, and whatever the equation names is added to them. Every structure has that same count, which stay whole on the slab but are arranged anew, and its energy is taken against the layer alone, as its own search arranged it, which needn't be the lowest way. What is added can squeeze the spectators into the rest of a small cell, which can cost more than on a wide face at this coverage. Only a metal atom that is added, bare or in a complex, may bond to spectators, and not if one of its ligands is their like. Any other bond to one counts as another species, and so as another step. Whether such a layer would form, or last at a process's temperature, isn't tested here.", "the_layer_alone_in_rev-vdW-DF2": {"copies_by_their_bonds": {"O to 3 Mo": 12}}, "known_errors": ["Against 9 binding energies of H, O and small molecules on Ru, Rh and Ir, derived from measurements, the mean absolute error was 0.33 eV (29% of the mean size) in rev-vdW-DF2, 0.49 (43%) in r²SCAN+rVV10, 0.33 (29%) in optB88-vdW and 0.29 (25%) in RPBE. In rev-vdW-DF2, all of them were too strong. RPBE's error is mostly that of NH₃ and two alkanes, which it binds too weakly or not at all. In rev-vdW-DF2, 7 differences between them of over 0.2 eV (0.61 on average) were 25% off, and 100% had the right sign. So rev-vdW-DF2 missed our pass mark (0.2 eV and 25%, with differences under 50% off and 85% right in sign). Trends between faces are barely tested. No measured case had a halogen, a precursor or a large ligand, or was on Mo or a compound.", "In all 26 whole reactions that were checked against tabulated enthalpies (of metal halides, carbonyls and RuO₄), all four methods put the way from the gaseous precursor to the film too far uphill, by a mean 1.6 to 1.9 eV a molecule (47% to 57% of the mean size). Their spread doesn't show this error, and how it's shared among the steps is unknown.", "That check is of clean faces. Among spectators only two values were checked, water's binding among O on Ru and CO's barrier to burning among O on Rh (with 0.44 of a layer, against the measured 0.5), and the mean absolute error was 0.18 eV (20% of the mean size) in rev-vdW-DF2, 0.33 (37%) in r²SCAN+rVV10, 0.18 (21%) in optB88-vdW and 0.27 (30%) in RPBE. These are too few for a pass.", "A lower arrangement may exist. A fragment that is no step's reactant has seldom had such a start.", "Of 161 random states and tops on covered faces, a search twice as long from another seed found one lower by over 0.1 eV for 29 (18%), by 1.12 eV at most, and only a higher one for 25. It found one for 1 of the 2 that had none.", "In 14 random cases with no spin in the narrower cells, VASP's r²SCAN+rVV10 gave the saddles' heights over their two ends within 0.008 eV of this program's on average (1.0% of their mean size), and 0.04 eV at worst."], "search": "The learned potential PET-MAD relaxed 56 starts, and then 48 changes to the lowest. The starts brought the free molecule down onto the layer or into a hole in it, or took its poses from the clean face, so a lower form may lie behind a barrier. Some were set aside, as it broke up (11 starts). Another learned potential relaxed the lowest again. DFT relaxed 4 of the proposed structures.", "reaction": "MoCl4(g) → MoCl4*", "its_energy_eV": {"covered": {"rev-vdW-DF2": -3.56, "r²SCAN+rVV10": -3.54, "optB88-vdW": -3.62, "RPBE": -1.3, "range": "2.32 eV, 77% of their mean size (0.08 eV without RPBE)", "signs": "agree"}, "clean": {"rev-vdW-DF2": -5.97, "r²SCAN+rVV10": -6.21, "optB88-vdW": -5.9, "RPBE": -3.86}}, "rise_from_the_clean_face_eV": {"rev-vdW-DF2": 2.4, "r²SCAN+rVV10": 2.67, "optB88-vdW": 2.27, "RPBE": 2.56, "range": "0.40 eV, 16% of their mean size (0.40 eV without RPBE)", "signs": "agree"}, "entrance": "PET-MAD pressed the molecule through the layer onto the slab and lifted it off in several ways, and DFT relaxed only the highest point of the lowest one or two, with the height of its centre held and springs that keep its bonds from stretching far, which can raise it. A point whose layer then moved by over 0.8 Å is passed over, so the easiest way in may be lower. It lay 3.2 Å from the slab, and at -0.41 eV against the free molecule in rev-vdW-DF2. So no clear barrier over the gas was seen, but the potential may hide one further in.", "in_rev-vdW-DF2": {"bonded": "Mo to 4 Mo; Cl to 2 Mo (×2); Cl to 1 Mo", "bonded_on_the_clean_face": "Mo to 4 Mo; Cl to 2 Mo (×3); Cl to 1 Mo", "bonds_to_the_slab_Å": {"Mo1–Mo(s)": [2.49, 2.72, 2.82, 3.32], "Cl2–Mo(s)": [2.55, 2.68], "Cl4–Mo(s)": [2.47], "Cl5–Mo(s)": [2.48, 2.66]}, "own_bonds_Å": {"Mo1–Cl2": 2.45, "Mo1–Cl3": 2.3, "Mo1–Cl4": 2.44, "Mo1–Cl5": 2.56}, "bader_charge_e": -0.98, "bader_charges_e": {"Mo1": 0.96, "Cl2": -0.47, "Cl3": -0.47, "Cl4": -0.51, "Cl5": -0.49}, "work_function_eV": {"the_layer_alone": 5.36, "with_it": 5.6}, "wavenumbers_cm-1": "69 75 85 89 135 150 167 179 188 198 221 264 288 303 365", "to_the_nearest_spectators_Å": ["Cl2–O(l) 2.77", "Cl2–O(l) 2.98", "Cl2–O(l) 2.99"], "structure_Å": "Mo1 0.00 0.00 1.67; Cl2 -2.44 0.23 1.50; Cl3 -0.29 -2.15 2.45; Cl4 -0.17 2.34 2.35; Cl5 2.50 -0.20 2.16; Mo(s) -1.29 -0.45 -0.68; Mo(s) 0.73 -2.19 -0.71; Mo(s) -0.17 2.17 -0.12; Mo(s) 1.70 0.36 -0.12; Mo(s) -3.11 1.43 -0.79; Mo(s) 3.59 -1.57 0.16; O(l) -2.85 -1.89 -0.23; O(l) -3.74 2.74 0.56; O(l) -4.86 0.07 -0.24"}, "doubts": ["Some of these results are doubtful; see the notes after them."], "notes_on_the_results": {"doubts": ["On PET-MAD 11 of 56 starts of MoCl4* broke up, so it may split where it reaches the slab, as most of those starts put it in a ready hole in the layer. Its state is only the lowest that stayed whole.", "In rev-vdW-DF2 1 of 5 starts of MoCl4* on the clean face didn't stay as they were. The lowest of those became MoCl2* + 2 Cl*, 1.58 eV below the given state, which may be short-lived.", "On PET-MAD 82 of 112 starts of MoCl4* on the clean face broke up, so it may split as it lands. Its state is only the lowest that stayed whole."]}, "run_times": ["a search for a fragment's layers with the learned potential PET-MAD (92 atoms): 1,956 s on 16 vCPUs (AMD EPYC).", "anneals by molecular dynamics, and relaxations with a learned potential, and not DFT (78 atoms): 146 s on one shared H100.", "relaxations with a learned potential, and not DFT, 2 runs (78 to 83 atoms): 1 s each on one shared H100.", "rev-vdW-DF2 relaxation of a slab in our DFT code, 9 runs (78 to 83 atoms): 87 to 305 s each on 16 vCPUs (AMD EPYC, Intel Xeon).", "rev-vdW-DF2 single point on a slab in our DFT code, with a search for lower electronic states, 6 runs (78 to 83 atoms): 26 to 632 s each on 16 vCPUs (AMD EPYC).", "a search for a fragment's poses with the learned potential PET-MAD (71 atoms): 884 s on 16 vCPUs (AMD EPYC).", "a search for a fragment's poses among spectators with the learned potential PET-MAD (83 atoms): 555 s on 16 vCPUs (Intel Xeon).", "r²SCAN+rVV10 single point on a slab in our DFT code, with a search for lower electronic states, 4 runs (78 to 83 atoms): 165 to 3,524 s each on 16 vCPUs (AMD EPYC, Intel Xeon).", "optB88-vdW single point on a slab in our DFT code, with a search for lower electronic states, 4 runs (78 to 83 atoms): 55 to 624 s each on 16 vCPUs (AMD EPYC, Intel Xeon).", "RPBE single point on a slab in our DFT code, with a search for lower electronic states, 4 runs (78 to 83 atoms): 43 to 284 s each on 16 vCPUs (AMD EPYC).", "rev-vdW-DF2 force constants of an adsorbate by finite differences in our DFT code (83 atoms): 733 s on 16 vCPUs (AMD EPYC).", "rev-vdW-DF2 relaxation with a molecule's height held in our DFT code, with the learned potential PET-MAD choosing the steps, 2 runs (83 atoms): 362 to 533 s each on 16 vCPUs (AMD EPYC, Intel Xeon)."]}